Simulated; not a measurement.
{"series": "Ions by the loss of X from SrX2, in the gas", "what_changes": "the ligand X", "about": "These values are gathered from the members' own records, and the series may have further members that aren't given here. A pair of members is compared in the methods that have both. The methods disagree on it if two put it in opposite orders, each by more than any stated margin, and it's otherwise too close to tell if one is within that margin. Signs are counted likewise. A percentage is null where the mean size is within the margin. Agreement between methods doesn't show that they're right.", "quantities": [{"quantity": "the threshold at 0 K of dissociative attachment, with the electron on what is lost, in eV", "methods_and_checks": ["A threshold is the least energy that an electron has to bring for the parts at rest, with no barrier or resonance calculated, and a negative one means that the step gives out energy. Single points in PySCF, in a triple-zeta basis with diffuse functions (quadruple zeta for CCSD(T)), on ωB97X-D3(BJ) structures, with a shared spin–orbit shift and, unless the value is vertical, zero-point energy. A member may never have been made. Each ion has the lowest form that any start reached. Other isomers weren't searched for, and may lie lower. Thresholds of attachment aren't checked against measurements."], "members": [{"member": "e⁻ + SrCp2 → SrCp + Cp⁻ (X = Cp)", "ωB97M-V": 2.12, "PBE0-D3(BJ)": 1.98, "r²SCAN-D4": 2.0, "B2GP-PLYP-D3(BJ)": 2.09, "CCSD(T)": 2.05}, {"member": "e⁻ + Sr(C5Me5)2 → Sr(C5Me5) + C5Me5⁻ (X = C5Me5, pentamethylcyclopentadienyl)", "ωB97M-V": 2.2, "PBE0-D3(BJ)": 2.06, "r²SCAN-D4": 1.97, "B2GP-PLYP-D3(BJ)": 2.24}, {"member": "e⁻ + Sr(allyl)2 → Sr(allyl) + allyl⁻ (X = allyl, allyl)", "ωB97M-V": 2.01, "PBE0-D3(BJ)": 1.91, "r²SCAN-D4": 1.94, "B2GP-PLYP-D3(BJ)": 1.96, "CCSD(T)": 1.93}, {"member": "e⁻ + SrH2 → SrH + H⁻ (X = H)", "ωB97M-V": 1.76, "PBE0-D3(BJ)": 1.68, "r²SCAN-D4": 1.67, "B2GP-PLYP-D3(BJ)": 1.75, "CCSD(T)": 1.66}, {"member": "e⁻ + SrMe2 → SrMe + CH3⁻ (X = Me)", "ωB97M-V": 2.05, "PBE0-D3(BJ)": 1.96, "r²SCAN-D4": 1.93, "B2GP-PLYP-D3(BJ)": 1.92, "CCSD(T)": 1.91}, {"member": "e⁻ + SrF2 → SrF + F⁻ (X = F)", "ωB97M-V": 2.6, "PBE0-D3(BJ)": 2.5, "r²SCAN-D4": 2.61, "B2GP-PLYP-D3(BJ)": 2.47, "CCSD(T)": 2.53}, {"member": "e⁻ + SrCl2 → SrCl + Cl⁻ (X = Cl)", "ωB97M-V": 1.37, "PBE0-D3(BJ)": 1.26, "r²SCAN-D4": 1.34, "B2GP-PLYP-D3(BJ)": 1.26, "CCSD(T)": 1.32}, {"member": "e⁻ + SrBr2 → SrBr + Br⁻ (X = Br)", "ωB97M-V": 1.1, "PBE0-D3(BJ)": 0.98, "r²SCAN-D4": 1.04, "B2GP-PLYP-D3(BJ)": 0.98, "CCSD(T)": 1.02}, {"member": "e⁻ + SrI2 → SrI + I⁻ (X = I)", "ωB97M-V": 0.76, "PBE0-D3(BJ)": 0.65, "r²SCAN-D4": 0.69, "B2GP-PLYP-D3(BJ)": 0.65, "CCSD(T)": 0.67}, {"member": "e⁻ + Sr(OH)2 → Sr(OH) + OH⁻ (X = OH, hydroxo)", "ωB97M-V": 2.81, "PBE0-D3(BJ)": 2.68, "r²SCAN-D4": 2.74, "B2GP-PLYP-D3(BJ)": 2.67, "CCSD(T)": 2.69}, {"member": "e⁻ + Sr(O2CH)2 → Sr(O2CH) + O2CH⁻ (X = O2CH, formato)", "ωB97M-V": 2.24, "PBE0-D3(BJ)": 2.08, "r²SCAN-D4": 2.13, "B2GP-PLYP-D3(BJ)": 2.16, "CCSD(T)": 2.17}], "agreement": {"margin": 0.05, "all methods": {"on_each_member's_sign": {"agree": 11, "disagree": 0}, "on_each_pair's_order": {"agree": 49, "disagree": 1, "too_close_to_tell": 5}}, "PBE0-D3(BJ) against ωB97M-V": {"on_each_member's_sign": {"agree": 11, "disagree": 0}, "on_each_pair's_order": {"agree": 52, "disagree": 0, "too_close_to_tell": 3}, "mean_difference": -0.116, "mean_absolute_difference_as_percent_of_the_mean_size": 6.1, "mean_absolute_difference_in_changes_between_members_as_percent_of_their_mean_size": 4.0}, "r²SCAN-D4 against ωB97M-V": {"on_each_member's_sign": {"agree": 11, "disagree": 0}, "on_each_pair's_order": {"agree": 50, "disagree": 0, "too_close_to_tell": 5}, "mean_difference": -0.0873, "mean_absolute_difference_as_percent_of_the_mean_size": 4.7, "mean_absolute_difference_in_changes_between_members_as_percent_of_their_mean_size": 9.3}, "B2GP-PLYP-D3(BJ) against ωB97M-V": {"on_each_member's_sign": {"agree": 11, "disagree": 0}, "on_each_pair's_order": {"agree": 53, "disagree": 0, "too_close_to_tell": 2}, "mean_difference": -0.0791, "mean_absolute_difference_as_percent_of_the_mean_size": 4.5, "mean_absolute_difference_in_changes_between_members_as_percent_of_their_mean_size": 9.3}, "CCSD(T) against ωB97M-V": {"on_each_member's_sign": {"agree": 10, "disagree": 0}, "on_each_pair's_order": {"agree": 44, "disagree": 0, "too_close_to_tell": 1}, "mean_difference": -0.087, "mean_absolute_difference_as_percent_of_the_mean_size": 4.6, "mean_absolute_difference_in_changes_between_members_as_percent_of_their_mean_size": 4.0}}}, {"quantity": "the threshold at 0 K of dissociative ionisation, in eV", "methods_and_checks": ["A threshold is the least energy that an electron has to bring for the parts at rest, with no barrier or resonance calculated, and a negative one means that the step gives out energy. Single points in PySCF, in a triple-zeta basis with diffuse functions (quadruple zeta for CCSD(T)), on ωB97X-D3(BJ) structures, with a shared spin–orbit shift and, unless the value is vertical, zero-point energy. A member may never have been made. Each ion has the lowest form that any start reached. Other isomers weren't searched for, and may lie lower. The check that follows covers only the members that are marked as within it. On 16 measured thresholds of dissociative ionisation (of halomethanes, three hydrides and three carbonyls), ωB97M-V is off by a mean of 0.25 eV (2.1%), which passes the limit of 3% that was set beforehand, as do its trends."], "members": [{"member": "e⁻ + SrCp2 → SrCp⁺ + Cp + 2 e⁻ (X = Cp)", "ωB97M-V": 8.68, "PBE0-D3(BJ)": 8.57, "r²SCAN-D4": 8.51, "B2GP-PLYP-D3(BJ)": 8.82, "CCSD(T)": 8.79}, {"member": "e⁻ + Sr(C5Me5)2 → Sr(C5Me5)⁺ + C5Me5 + 2 e⁻ (X = C5Me5, pentamethylcyclopentadienyl)", "ωB97M-V": 8.04, "PBE0-D3(BJ)": 7.88, "r²SCAN-D4": 7.74, "B2GP-PLYP-D3(BJ)": 8.22}, {"member": "e⁻ + Sr(allyl)2 → Sr(allyl)⁺ + allyl + 2 e⁻ (X = allyl, allyl)", "ωB97M-V": 7.37, "PBE0-D3(BJ)": 7.27, "r²SCAN-D4": 7.19, "B2GP-PLYP-D3(BJ)": 7.41, "CCSD(T)": 7.4}, {"member": "e⁻ + SrH2 → SrH⁺ + H + 2 e⁻ (X = H)", "ωB97M-V": 7.7, "PBE0-D3(BJ)": 7.56, "r²SCAN-D4": 7.58, "B2GP-PLYP-D3(BJ)": 7.54, "CCSD(T)": 7.66}, {"member": "e⁻ + SrMe2 → SrMe⁺ + CH3 + 2 e⁻ (X = Me)", "ωB97M-V": 7.16, "PBE0-D3(BJ)": 7.05, "r²SCAN-D4": 6.9, "B2GP-PLYP-D3(BJ)": 7.03, "CCSD(T)": 7.13}, {"member": "e⁻ + SrF2 → SrF⁺ + F + 2 e⁻ (X = F)", "ωB97M-V": 11.24, "PBE0-D3(BJ)": 11.14, "r²SCAN-D4": 11.2, "B2GP-PLYP-D3(BJ)": 11.25, "CCSD(T)": 11.27}, {"member": "e⁻ + SrCl2 → SrCl⁺ + Cl + 2 e⁻ (X = Cl)", "ωB97M-V": 10.45, "PBE0-D3(BJ)": 10.37, "r²SCAN-D4": 10.4, "B2GP-PLYP-D3(BJ)": 10.38, "CCSD(T)": 10.44}, {"member": "e⁻ + SrBr2 → SrBr⁺ + Br + 2 e⁻ (X = Br)", "ωB97M-V": 9.85, "PBE0-D3(BJ)": 9.85, "r²SCAN-D4": 9.88, "B2GP-PLYP-D3(BJ)": 9.84, "CCSD(T)": 9.91}, {"member": "e⁻ + SrI2 → SrI⁺ + I + 2 e⁻ (X = I)", "ωB97M-V": 9.22, "PBE0-D3(BJ)": 9.22, "r²SCAN-D4": 9.22, "B2GP-PLYP-D3(BJ)": 9.18, "CCSD(T)": 9.24}, {"member": "e⁻ + Sr(OH)2 → Sr(OH)⁺ + OH + 2 e⁻ (X = OH, hydroxo)", "ωB97M-V": 9.5, "PBE0-D3(BJ)": 9.36, "r²SCAN-D4": 9.37, "B2GP-PLYP-D3(BJ)": 9.52, "CCSD(T)": 9.58}, {"member": "e⁻ + Sr(O2CH)2 → Sr(O2CH)⁺ + O2CH + 2 e⁻ (X = O2CH, formato)", "ωB97M-V": 10.78, "PBE0-D3(BJ)": 10.57, "r²SCAN-D4": 10.41, "B2GP-PLYP-D3(BJ)": 10.93, "CCSD(T)": 10.89}], "agreement": {"margin": 0.05, "all methods": {"on_each_member's_sign": {"agree": 11, "disagree": 0}, "on_each_pair's_order": {"agree": 54, "disagree": 0, "too_close_to_tell": 1}}, "PBE0-D3(BJ) against ωB97M-V": {"on_each_member's_sign": {"agree": 11, "disagree": 0}, "on_each_pair's_order": {"agree": 55, "disagree": 0}, "mean_difference": -0.105, "mean_absolute_difference_as_percent_of_the_mean_size": 1.2, "mean_absolute_difference_in_changes_between_members_as_percent_of_their_mean_size": 4.2}, "r²SCAN-D4 against ωB97M-V": {"on_each_member's_sign": {"agree": 11, "disagree": 0}, "on_each_pair's_order": {"agree": 54, "disagree": 0, "too_close_to_tell": 1}, "mean_difference": -0.145, "mean_absolute_difference_as_percent_of_the_mean_size": 1.7, "mean_absolute_difference_in_changes_between_members_as_percent_of_their_mean_size": 8.9}, "B2GP-PLYP-D3(BJ) against ωB97M-V": {"on_each_member's_sign": {"agree": 11, "disagree": 0}, "on_each_pair's_order": {"agree": 55, "disagree": 0}, "mean_difference": 0.0118, "mean_absolute_difference_as_percent_of_the_mean_size": 1.0, "mean_absolute_difference_in_changes_between_members_as_percent_of_their_mean_size": 7.8}, "CCSD(T) against ωB97M-V": {"on_each_member's_sign": {"agree": 10, "disagree": 0}, "on_each_pair's_order": {"agree": 45, "disagree": 0}, "mean_difference": 0.036, "mean_absolute_difference_as_percent_of_the_mean_size": 0.6, "mean_absolute_difference_in_changes_between_members_as_percent_of_their_mean_size": 3.7}}}, {"quantity": "the threshold at 0 K of dissociative attachment, with the electron on what remains, in eV", "methods_and_checks": ["A threshold is the least energy that an electron has to bring for the parts at rest, with no barrier or resonance calculated, and a negative one means that the step gives out energy. Single points in PySCF, in a triple-zeta basis with diffuse functions (quadruple zeta for CCSD(T)), on ωB97X-D3(BJ) structures, with a shared spin–orbit shift and, unless the value is vertical, zero-point energy. A member may never have been made. Each ion has the lowest form that any start reached. Other isomers weren't searched for, and may lie lower. Thresholds of attachment aren't checked against measurements."], "members": [{"member": "e⁻ + SrCp2 → SrCp⁻ + Cp (X = Cp)", "ωB97M-V": 3.1, "PBE0-D3(BJ)": 2.99, "r²SCAN-D4": 3.03, "B2GP-PLYP-D3(BJ)": 3.18, "CCSD(T)": 2.97}, {"member": "e⁻ + Sr(C5Me5)2 → Sr(C5Me5)⁻ + C5Me5 (X = C5Me5, pentamethylcyclopentadienyl)", "ωB97M-V": 2.63, "PBE0-D3(BJ)": 2.54, "r²SCAN-D4": 2.46, "B2GP-PLYP-D3(BJ)": 2.8}, {"member": "e⁻ + Sr(allyl)2 → Sr(allyl)⁻ + allyl (X = allyl, allyl)", "ωB97M-V": 1.65, "PBE0-D3(BJ)": 1.53, "r²SCAN-D4": 1.58, "B2GP-PLYP-D3(BJ)": 1.63, "CCSD(T)": 1.47}, {"member": "e⁻ + SrH2 → SrH⁻ + H (X = H)", "ωB97M-V": 1.67, "PBE0-D3(BJ)": 1.46, "r²SCAN-D4": 1.6, "B2GP-PLYP-D3(BJ)": 1.47, "CCSD(T)": 1.45}, {"member": "e⁻ + SrMe2 → SrMe⁻ + CH3 (X = Me)", "ωB97M-V": 1.21, "PBE0-D3(BJ)": 1.05, "r²SCAN-D4": 1.05, "B2GP-PLYP-D3(BJ)": 1.03, "CCSD(T)": 0.98}, {"member": "e⁻ + SrF2 → SrF⁻ + F (X = F)", "ωB97M-V": 5.01, "PBE0-D3(BJ)": 4.84, "r²SCAN-D4": 5.11, "B2GP-PLYP-D3(BJ)": 4.94, "CCSD(T)": 4.88}, {"member": "e⁻ + SrCl2 → SrCl⁻ + Cl (X = Cl)", "ωB97M-V": 3.78, "PBE0-D3(BJ)": 3.69, "r²SCAN-D4": 3.92, "B2GP-PLYP-D3(BJ)": 3.66, "CCSD(T)": 3.61}, {"member": "e⁻ + SrBr2 → SrBr⁻ + Br (X = Br)", "ωB97M-V": 3.09, "PBE0-D3(BJ)": 3.09, "r²SCAN-D4": 3.33, "B2GP-PLYP-D3(BJ)": 3.05, "CCSD(T)": 2.99}, {"member": "e⁻ + SrI2 → SrI⁻ + I (X = I)", "ωB97M-V": 2.37, "PBE0-D3(BJ)": 2.4, "r²SCAN-D4": 2.59, "B2GP-PLYP-D3(BJ)": 2.34, "CCSD(T)": 2.24}, {"member": "e⁻ + Sr(OH)2 → Sr(OH)⁻ + OH (X = OH, hydroxo)", "ωB97M-V": 3.73, "PBE0-D3(BJ)": 3.52, "r²SCAN-D4": 3.7, "B2GP-PLYP-D3(BJ)": 3.67, "CCSD(T)": 3.61}, {"member": "e⁻ + Sr(O2CH)2 → Sr(O2CH)⁻ + O2CH (X = O2CH, formato)", "ωB97M-V": 4.91, "PBE0-D3(BJ)": 4.64, "r²SCAN-D4": 4.64, "B2GP-PLYP-D3(BJ)": 5.0, "CCSD(T)": 4.84}], "agreement": {"margin": 0.05, "all methods": {"on_each_member's_sign": {"agree": 11, "disagree": 0}, "on_each_pair's_order": {"agree": 50, "disagree": 3, "too_close_to_tell": 2}}, "PBE0-D3(BJ) against ωB97M-V": {"on_each_member's_sign": {"agree": 11, "disagree": 0}, "on_each_pair's_order": {"agree": 52, "disagree": 0, "too_close_to_tell": 3}, "mean_difference": -0.127, "mean_absolute_difference_as_percent_of_the_mean_size": 4.4, "mean_absolute_difference_in_changes_between_members_as_percent_of_their_mean_size": 7.0}, "r²SCAN-D4 against ωB97M-V": {"on_each_member's_sign": {"agree": 11, "disagree": 0}, "on_each_pair's_order": {"agree": 51, "disagree": 1, "too_close_to_tell": 3}, "mean_difference": -0.0127, "mean_absolute_difference_as_percent_of_the_mean_size": 4.6, "mean_absolute_difference_in_changes_between_members_as_percent_of_their_mean_size": 13.0}, "B2GP-PLYP-D3(BJ) against ωB97M-V": {"on_each_member's_sign": {"agree": 11, "disagree": 0}, "on_each_pair's_order": {"agree": 51, "disagree": 1, "too_close_to_tell": 3}, "mean_difference": -0.0345, "mean_absolute_difference_as_percent_of_the_mean_size": 3.2, "mean_absolute_difference_in_changes_between_members_as_percent_of_their_mean_size": 8.8}, "CCSD(T) against ωB97M-V": {"on_each_member's_sign": {"agree": 10, "disagree": 0}, "on_each_pair's_order": {"agree": 41, "disagree": 0, "too_close_to_tell": 4}, "mean_difference": -0.148, "mean_absolute_difference_as_percent_of_the_mean_size": 4.8, "mean_absolute_difference_in_changes_between_members_as_percent_of_their_mean_size": 3.8}}}]}